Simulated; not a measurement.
{"formula": "SrSiN2", "space_group": "C2/c", "property": "electric field gradients and quadrupole couplings", "method": {"name": "r²SCAN", "program": "dft", "known_error": "In our tests on 74 crystals, 83 quadrupole couplings of various elements lay typically 10% from the measured ones, and within 25% four times in five, though small ones can be far off."}, "notes": ["The gradients are for atoms at rest. Vzz is the tensor's principal value of largest size. A coupling is the size of eQVzz/h, for the isotope's tabulated quadrupole moment Q (Stone, IAEA, INDC(NDS)-0833, 2021). A site's number counts its element's sites in the structure's order.", "The remaining notes are on the crystal's structure and ground state.", "The gap in r²SCAN is typically 20 to 30% too narrow, by our tests."], "caution": "Some of these results are doubtful; see the notes after them.", "structure": {"cell": {"a": 8.441, "b": 8.441, "c": 11.774, "beta": 100.26}, "sites": [["Sr", "8f", 0.0335, 0.188, 0.3856], ["Sr", "8f", 0.2144, 0.4386, 0.104], ["Si", "8f", 0.1015, 0.1886, 0.6626], ["Si", "8f", 0.1448, 0.4349, 0.837], ["N", "4e", 0, 0.449, 0.25], ["N", "4e", 0, 0.9272, 0.25], ["N", "8f", 0.043, 0.3116, 0.9253], ["N", "8f", 0.2081, 0.0621, 0.5824], ["N", "8f", 0.2391, 0.3116, 0.7502]], "relaxed_in": "r²SCAN", "starting_structure": "a calculated one from the Alexandria database"}, "values": {"sites": {"Sr1": {"Vzz_1e21_V_per_m2": 8.19, "asymmetry": 0.36, "isotope": "87Sr", "quadrupole_coupling_size_MHz": 60.4, "highest_NQR_line_MHz": 9.97}, "Sr2": {"Vzz_1e21_V_per_m2": 9.85, "asymmetry": 0.92, "isotope": "87Sr", "quadrupole_coupling_size_MHz": 72.7, "highest_NQR_line_MHz": 11.2}, "Si1": {"Vzz_1e21_V_per_m2": -0.66, "asymmetry": 0.74}, "Si2": {"Vzz_1e21_V_per_m2": -0.9, "asymmetry": 0.23}, "N1": {"Vzz_1e21_V_per_m2": 2.08, "asymmetry": 0.3, "Vzz_axis": "at 36° to its shortest bond (to Si)", "isotope": "14N", "quadrupole_coupling_size_MHz": 1.03, "highest_NQR_line_MHz": 0.849}, "N2": {"Vzz_1e21_V_per_m2": 2.13, "asymmetry": 0.29, "Vzz_axis": "at 35° to its shortest bond (to Si)", "isotope": "14N", "quadrupole_coupling_size_MHz": 1.05, "highest_NQR_line_MHz": 0.866}, "N3": {"Vzz_1e21_V_per_m2": 2.97, "asymmetry": 0.03, "Vzz_axis": "at 37° to its shortest bond (to Si)", "isotope": "14N", "quadrupole_coupling_size_MHz": 1.47, "highest_NQR_line_MHz": 1.11}, "N4": {"Vzz_1e21_V_per_m2": 3.04, "asymmetry": 0.01, "Vzz_axis": "at 34° to its shortest bond (to Si)", "isotope": "14N", "quadrupole_coupling_size_MHz": 1.5, "highest_NQR_line_MHz": 1.13}, "N5": {"Vzz_1e21_V_per_m2": 2.11, "asymmetry": 0.29, "Vzz_axis": "at 35° to its shortest bond (to Si)", "isotope": "14N", "quadrupole_coupling_size_MHz": 1.04, "highest_NQR_line_MHz": 0.858}}}, "ground_state": {"method": "r²SCAN", "program": "dft", "energy_above_hull_meV_per_atom": 41, "magnetic_order": "none"}, "notes_on_the_results": {"notes": ["By Löwdin's projections, N2's p orbital along the axis of Vzz holds 1.41 electrons, and the two across it 1.53 each on average; N3's p orbital along the axis of Vzz holds 1.38 electrons, and the two across it 1.54 each on average; N4's p orbital along the axis of Vzz holds 1.38 electrons, and the two across it 1.54 each on average. These counts move charge from anions to cations, so they compare only between sites with like neighbours, and to about 0.03 electron. In our tests an imbalance of under 0.2 electron followed the gradient poorly.", "Where the asymmetry is near 1, Vzz's sign and axis say little.", "The remaining notes are on the crystal's structure and ground state.", "The crystal lies 41 meV per atom above another structure of this formula, a measured one (COD 4343851) in space group P2_1/c."]}, "run_times": {"this_property": ["r²SCAN single point with electric field gradients (32 atoms, 120 k-points): 11 s on 16 vCPUs (AMD EPYC).", "r²SCAN single point (32 atoms, 120 k-points): 17 s on 16 vCPUs (AMD EPYC).", "Together these used 7.5 vCPU-minutes."]}}